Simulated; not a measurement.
{"series": "surface segregation, as the face changes (dopant: C; its sublattice: anion sites; crystal: InN; cover: none)", "what_changes": "the face", "about": "These values are gathered from the members' own records, and the series may have further members that aren't given here. A pair of members is compared in the methods that have both. The methods disagree on it if two put it in opposite orders, each by more than any stated margin, and it's otherwise too close to tell if one is within that margin. Signs are counted likewise. A percentage is null where the mean size is within the margin. Agreement between methods doesn't show that they're right.", "quantities": [{"quantity": "the segregation energy from a deep layer to the lowest site in the outermost layer of the atoms that it replaces, with any cover left in place, in eV", "methods_and_checks": ["Plane-wave PAW DFT on slabs in the DFT code, with no zero-point terms. The structures were relaxed with r²SCAN+rVV10, and any other method is a single point on those. This sort of step missed our check against measurements. Against 6 measured segregation enthalpies on Si(001) and Ge(001), r²SCAN+rVV10 was off by 0.29 eV on average (53% of their mean size), and too low in 4. On the same structures the error was 0.30 eV (53%) in HSE06-D3(BJ), 0.26 eV (47%) in rev-vdW-DF2, 0.28 eV (51%) in RPBE. Of 9 differences over 0.3 eV between those cases, r²SCAN+rVV10 had the right sign in 8, and was off by 0.39 eV (72%) on average. The references are all one laboratory's, from growth that may not have reached equilibrium, and no compound was checked. RPBE has no dispersion term, so can put a state that dispersion binds, as it does a large adsorbed molecule, far too high. The methods' agreement is therefore also counted without it. "], "members": [{"member": "(0001)-2×2 with metal adatoms", "note": "Its own record lists a doubt. Its deep reference's carrier lies at the surface, so the value depends on that depth. The program warned of one of its states in rev-vdW-DF2 and RPBE.", "r²SCAN+rVV10": -0.65, "HSE06-D3(BJ)": -0.62, "rev-vdW-DF2": -0.65, "RPBE": -0.7}, {"member": "(10-10)", "r²SCAN+rVV10": -0.68, "HSE06-D3(BJ)": -0.84, "rev-vdW-DF2": -0.43, "RPBE": -0.42}], "agreement": {"margin": 0.03, "all methods but RPBE": {"on_each_member's_sign": {"agree": 2, "disagree": 0}, "on_each_pair's_order": {"agree": 0, "disagree": 1}}, "all methods": {"on_each_member's_sign": {"agree": 2, "disagree": 0}, "on_each_pair's_order": {"agree": 0, "disagree": 1}}, "HSE06-D3(BJ) against r²SCAN+rVV10": {"on_each_member's_sign": {"agree": 2, "disagree": 0}, "on_each_pair's_order": {"agree": 0, "disagree": 0, "too_close_to_tell": 1}, "mean_difference": -0.065, "mean_absolute_difference_as_percent_of_the_mean_size": 14.3, "mean_absolute_difference_in_changes_between_members_as_percent_of_their_mean_size": 633.3}, "rev-vdW-DF2 against r²SCAN+rVV10": {"on_each_member's_sign": {"agree": 2, "disagree": 0}, "on_each_pair's_order": {"agree": 0, "disagree": 0, "too_close_to_tell": 1}, "mean_difference": 0.125, "mean_absolute_difference_as_percent_of_the_mean_size": 18.8, "mean_absolute_difference_in_changes_between_members_as_percent_of_their_mean_size": 833.3}, "RPBE against r²SCAN+rVV10": {"on_each_member's_sign": {"agree": 2, "disagree": 0}, "on_each_pair's_order": {"agree": 0, "disagree": 0, "too_close_to_tell": 1}, "mean_difference": 0.105, "mean_absolute_difference_as_percent_of_the_mean_size": 23.3, "mean_absolute_difference_in_changes_between_members_as_percent_of_their_mean_size": 1033.3}}}, {"quantity": "the segregation energy from a deep layer to the lowest site in the second outermost layer of the atoms that it replaces, with any cover left in place, in eV", "methods_and_checks": ["Plane-wave PAW DFT on slabs in the DFT code, with no zero-point terms. The structures were relaxed with r²SCAN+rVV10, and any other method is a single point on those. This sort of step missed our check against measurements. Against 6 measured segregation enthalpies on Si(001) and Ge(001), r²SCAN+rVV10 was off by 0.29 eV on average (53% of their mean size), and too low in 4. On the same structures the error was 0.30 eV (53%) in HSE06-D3(BJ), 0.26 eV (47%) in rev-vdW-DF2, 0.28 eV (51%) in RPBE. Of 9 differences over 0.3 eV between those cases, r²SCAN+rVV10 had the right sign in 8, and was off by 0.39 eV (72%) on average. The references are all one laboratory's, from growth that may not have reached equilibrium, and no compound was checked. RPBE has no dispersion term, so can put a state that dispersion binds, as it does a large adsorbed molecule, far too high. The methods' agreement is therefore also counted without it. "], "members": [{"member": "(0001)-2×2 with metal adatoms", "note": "Its own record lists a doubt. Its deep reference's carrier lies at the surface, so the value depends on that depth. The program warned of one of its states in rev-vdW-DF2 and RPBE.", "r²SCAN+rVV10": -0.21, "HSE06-D3(BJ)": -0.2, "rev-vdW-DF2": -0.2, "RPBE": -0.23}, {"member": "(10-10)", "r²SCAN+rVV10": -0.44, "HSE06-D3(BJ)": -0.45, "rev-vdW-DF2": -0.41, "RPBE": -0.39}], "agreement": {"margin": 0.03, "all methods but RPBE": {"on_each_member's_sign": {"agree": 2, "disagree": 0}, "on_each_pair's_order": {"agree": 1, "disagree": 0}}, "all methods": {"on_each_member's_sign": {"agree": 2, "disagree": 0}, "on_each_pair's_order": {"agree": 1, "disagree": 0}}, "HSE06-D3(BJ) against r²SCAN+rVV10": {"on_each_member's_sign": {"agree": 2, "disagree": 0}, "on_each_pair's_order": {"agree": 1, "disagree": 0}, "mean_difference": 0.0, "mean_absolute_difference_as_percent_of_the_mean_size": 3.1, "mean_absolute_difference_in_changes_between_members_as_percent_of_their_mean_size": 8.7}, "rev-vdW-DF2 against r²SCAN+rVV10": {"on_each_member's_sign": {"agree": 2, "disagree": 0}, "on_each_pair's_order": {"agree": 1, "disagree": 0}, "mean_difference": 0.02, "mean_absolute_difference_as_percent_of_the_mean_size": 6.2, "mean_absolute_difference_in_changes_between_members_as_percent_of_their_mean_size": 8.7}, "RPBE against r²SCAN+rVV10": {"on_each_member's_sign": {"agree": 2, "disagree": 0}, "on_each_pair's_order": {"agree": 1, "disagree": 0}, "mean_difference": 0.015, "mean_absolute_difference_as_percent_of_the_mean_size": 10.8, "mean_absolute_difference_in_changes_between_members_as_percent_of_their_mean_size": 30.4}}}]}